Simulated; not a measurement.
{"property": "adsorption energy beyond DFT", "adsorbate": "SiMe3Cl", "adsorbate_name": "chlorotrimethylsilane", "adsorbate_formula": "C3H9ClSi", "surface": "bare monoclinic ZrO₂(-111)", "series": ["Adsorption of trimethylsilyl compounds, Me3SiX, on bare monoclinic ZrO₂(-111), changing the group X", "Adsorption of the methylchlorosilanes on bare monoclinic ZrO₂(-111), changing the number of Cl", "Adsorption of SiMe3Cl on bare oxides, changing the oxide", "Adsorption of SiMe3Cl on monoclinic ZrO₂(-111), changing how the surface is ended"], "definition": "The energy of the slab with one adsorbate, less those of the relaxed clean slab and the free adsorbate, so that a negative one means binding. It has no zero-point, thermal or spin–orbit term.", "slab": "The slab was cut from the bulk crystal, with 3 trilayers, of which the lowest is held. Its back is bare and relaxed. Its cell has 72 O and 36 Zr, and one adsorbate on one side, which is 0.75 per nm².", "structures": "A value beyond DFT is from single points on r²SCAN+rVV10's lattice and structures, and not at its own minimum. The structure with the adsorbate is the lowest found in which it stays whole, from poses that learned potentials proposed. Its Cl is bonded to 1 Zr of the surface.", "methods": {"RPA": "Exact exchange and the RPA's correlation on PBEsol's orbitals, with PAW, cutoffs of 570 eV for the orbitals and 200 eV for the response, and the DFT code's own corrections for that cutoff and for the mesh. It takes the whole slab, without spin, in a cell 24 Å high, with the Γ point, and the free adsorbate in a box. rSE adds renormalised single excitations.", "the functionals": "Plane-wave PAW DFT, with a dipole correction and Gaussian smearing of 0.01 eV, extrapolated to none. r²SCAN+rVV10 relaxed the slabs at a cutoff of 570 eV with the Γ point. rev-vdW-DF2, RPBE-D3, HSE06-D3 and ωB97M-V are self-consistent single points on those structures, at 510 eV (570 for ωB97M-V). D3 is the dftd3 library's, with zero damping for RPBE and Becke–Johnson damping for HSE06. The free adsorbate is in a box, at Γ, relaxed from a conformer that the learned potential OrbMol chose. The DFT code's cutoffs are the middle of a smooth edge, and its single points have its search for lower electronic states. The slab's runs have no spin, and that with the adsorbate was tested for a magnetic state."}, "known_errors": {"beyond DFT": "This sort of face and adsorbate is unchecked against measurements. Against 13 measured energies of small molecules on bare TiO₂, RPA+rSE erred by 0.23 eV (29%) on average, nearly all by binding too strongly, which missed our marks; RPA erred by 0.06 eV (8%) on average, which met our marks; r²SCAN+rVV10 erred by 0.14 eV (18%) in the same cases. rSE can overshoot in bonds to a metal with an empty d shell. In 76 adsorptions on covalent faces, mostly weak ones (with a median of 0.4 eV), correcting a cluster to CCSD(T) moved RPA+rSE by 0.03 eV (6%) on average, and the RPA alone lay 0.09 eV (17%) from the result. In tests of convergence alone, a finer mesh or a higher response cutoff moved the RPA by 0.01 eV (1%) on average.", "the functionals": "Against 25 measured energies of small molecules on bare MgO, TiO₂ and ZnO, r²SCAN+rVV10 passed our check. It missed them by 0.12 eV on average (20% of their mean), always binding too strongly, and changes between like cases by 0.08 eV (23%). The other methods' errors in the energies were 9% in rev-vdW-DF2, 17% in RPBE-D3, 24% in HSE06-D3 and 19% in ωB97M-V. None of those adsorbates had Cl or Si, so this case counts as unchecked. In 76 adsorptions of molecules on silicon and, less often, its oxide and nitride, mostly weak ones, the mean differences from our values corrected to CCSD(T) were 8% (0.05 eV) for r²SCAN+rVV10, 10% for rev-vdW-DF2, 12% for ωB97M-V, 15% for RPBE-D3 and 17% for HSE06-D3. In 70 random cases, two searches that were at least as thorough as this one differed by over 0.05 eV in five (by up to 1.2 eV, or about 50%), and in a sixth only one of them found a minimum with the molecule whole. So a lower structure is missed in a few per cent or more. In 25 cases, 1.3 to 2 times the area moved the energy by 0.02 eV on average (1%), and 0.19 at most. In 27 cases on nine crystalline faces, a slab half as thick again moved it by 0.01 eV on average (1%) and 0.08 at most, but on rutile TiO₂(110) the thickness moved it by up to 0.3 eV (12%)."}, "notes": ["In r²SCAN+rVV10 the search also met a lower product of a reaction, so the whole adsorbate is at best metastable."], "adsorption_energy_eV": {"RPA+rSE": -0.85, "RPA": -0.65, "r²SCAN+rVV10": -0.84, "rev-vdW-DF2": -0.69, "RPBE-D3": -0.64, "HSE06-D3": -1.0, "ωB97M-V": -0.91}, "agreement": "All the methods agree on the sign.", "parts_of_RPA+rSE_eV": {"without_correlation": 0.54, "RPA_correlation": -1.19, "single_excitations": -0.2}, "structure": {"about": "In Å, from the slab's nearest atom, with z along the outward normal.", "cell_ang": [[11.97, 0.0, 0.0], [-4.981, 11.115, 0.0], [0.0, 0.0, 30.0]], "adsorbate": ["Si 2.83 -1.74 3.35", "C 1.23 -1.72 2.41", "H 1.32 -0.96 1.63", "H 1.02 -2.72 2.00", "H 0.39 -1.44 3.04", "C 3.48 -0.05 3.72", "H 2.80 0.47 4.40", "H 4.47 -0.09 4.18", "H 3.54 0.53 2.79", "C 2.78 -2.87 4.82", "H 3.76 -2.94 5.30", "H 2.07 -2.49 5.56", "H 2.47 -3.88 4.53", "Cl 4.24 -2.65 2.04"], "nearest_atoms_of_the_slab": ["O 0.00 0.00 0.00", "O 2.73 0.92 0.56", "Zr 0.61 -2.10 -0.61", "O -0.59 -3.67 0.11", "O 2.61 -1.51 -0.72", "O 1.86 -3.86 -0.36", "O 5.76 -3.79 -0.09", "Zr 3.80 -3.33 -0.84", "Zr 1.24 1.87 -0.37", "O 5.73 0.07 0.11", "Zr 6.90 -1.85 -0.35", "Zr 3.86 0.14 -0.89", "Zr 0.57 -5.55 -0.36", "O 5.01 -1.76 -1.57"]}, "run_times": ["the RPA on PBEsol's orbitals, in the DFT code, 2 runs (108 to 122 atoms): 70 to 74 s each on one H200.", "the RPA on PBEsol's orbitals, for the free adsorbate, in the DFT code (14 atoms): 30 s on one H200."]}